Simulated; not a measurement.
{"formula": "Rb4KCuSb2", "space_group": "R-3m", "property": "orbital make-up of the electronic states", "method": {"name": "r²SCAN+rVV10, with Löwdin's projections of the states", "program": "our DFT code", "known_error": "In our tests on 61 crystals, our DFT code and VASP agreed within 0.05 eV on a centre and 1 point on a share nine times in ten, but another choice of orbitals often changes a share by 10 to 60% of itself, and typically moves a centre by 0.1 eV, or by 0.3 for an early metal's d and 0.7 for a metal's p."}, "notes": ["Our DFT code projects the states on free atoms' orbitals, made orthogonal by Löwdin's method, and our own script averages over energy, so counts and shares are approximate.", "A shell's centre is the mean energy of the middle 80% of its filled states, over all its element's atoms, and its marks are the means around their 10% and 90% points. Its count includes its share of the bonds, so a formally empty shell has one too.", "The shares of the highest filled and the lowest empty state are means over any states that are degenerate with them. Those within 0.3 eV can differ, since a flatter band nearby can outweigh that state.", "These states are calculated without spin–orbit coupling, which would split Rb 4p and Sb 5p.", "The remaining notes are on the crystal's structure and ground state.", "Without spin–orbit coupling, a narrow gap in r²SCAN+rVV10 of a compound of Sb, Te, Hg or Tl can be too wide as well as too narrow."], "caution": "Some of these results are doubtful; see the notes after them.", "structure": {"cell": {"a": 6.116, "c": 28.431}, "sites": [["Rb", "6c", 0, 0, 0.1394], ["Rb", "6c", 0, 0, 0.284], ["K", "3a", 0, 0, 0], ["Cu", "3b", 0, 0, 0.5], ["Sb", "6c", 0, 0, 0.4129]], "relaxed_in": "r²SCAN+rVV10", "starting_structure": "a calculated one from the Open Quantum Materials Database"}, "values": {"filled_shells": {"Rb 4p": {"electrons_per_atom": 6.0, "centre_eV": -12.22, "lower_mark_eV": -12.6, "upper_mark_eV": -11.9}, "K 3p": {"electrons_per_atom": 6.0, "centre_eV": -15.83, "lower_mark_eV": -15.9, "upper_mark_eV": -15.8}, "Cu 3d": {"electrons_per_atom": 9.8, "centre_eV": -1.9, "lower_mark_eV": -2.3, "upper_mark_eV": -1.4}, "Sb 5s": {"electrons_per_atom": 1.7, "centre_eV": -7.91, "lower_mark_eV": -8.2, "upper_mark_eV": -6.7}, "Sb 5p": {"electrons_per_atom": 4.7, "centre_eV": -0.9, "lower_mark_eV": -2.5, "upper_mark_eV": -0.1}}, "shares_within_0.3_eV_of_the_valence_band_top_percent": {"Sb 5p": 76, "Cu 3d": 14, "the rest": 10}, "shares_within_0.3_eV_of_the_conduction_band_bottom_percent": {"Sb 5s": 25, "Sb 5p": 7, "Cu 3d": 5, "the rest": 63}, "shares_of_the_highest_filled_state_percent": {"Sb 5p": 82, "Cu 3d": 13, "the rest": 5}, "shares_of_the_lowest_empty_state_percent": {"Sb 5s": 28, "Cu 3d": 5, "Sb 5p": 1, "the rest": 66}}, "ground_state": {"method": "r²SCAN+rVV10", "program": "our DFT code", "energy_above_hull_meV_per_atom": 25, "magnetic_order": "none"}, "notes_on_the_results": {"notes": ["Energies are from the valence-band top, and states are counted down to −12 eV, or −17 for Rb 4p, K 3p, Sb 5s and Sb 5p. A shell may have gaps between its marks, so its centre is a mean and needn't be a level. Weight in a distant band can pull a mark far out, and the centre too.", "The highest energy at which Rb 4p holds most of the states is −11.91 eV, and the next band begins 3.60 eV above that. The highest energy at which K 3p holds most of the states is −15.81 eV, and the next band begins 3.15 eV above that.", "The rest of the states lies in shells that aren't named, such as most elements' outer s, or in no orbital, as between the atoms. At the conduction-band bottom it is so large that the named shells are a poor description. Most metals' empty p shells aren't projected on, so their neighbours' counts and shares take in part of that weight."]}, "run_times": {"this_property": ["Our DFT code, r²SCAN+rVV10 single point with density of states (8 atoms, 5×5×5 k-mesh, 11×11×11 k-mesh for the density of states): 30 s on 16 vCPUs (Intel Xeon)."]}}